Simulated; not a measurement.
{"formula": "NaLiThBr6", "space_group": "P-31c", "property": "refractive index and optical absorption", "method": {"name": "r²SCAN+rVV10 by independent particles, moved to HSE06's gap, without excitons, local fields, phonons or spin–orbit coupling", "program": "dft", "known_error": "In our tests on 54 crystals with direct gaps over 1.2 eV, it missed the refractive index measured below the gap by 3% on average, while Abbe numbers were about a quarter too high, and absorption near the edge was often only half the measured."}, "notes": ["The onsets rest on HSE06's gap, which is too narrow in such halides, and leave out excitons, which lower a real edge and so take back part of that error. In our tests on five, that gap lay from 1.5 eV under the measured edge of absorption to 0.3 above it.", "The remaining notes are on the crystal's structure and ground state.", "The gap of a halide in r²SCAN+rVV10 is typically 25 to 35% too narrow, by our tests.", "With spin–orbit coupling a gap in r²SCAN+rVV10 is usually too narrow, so it needn't be nearer the real one than the gap without."], "caution": "Some of these results are doubtful; see the notes after them.", "structure": {"cell": {"a": 7.026, "c": 12.985}, "sites": [["Na", "2b", 0, 0, 0], ["Li", "2c", "1/3", "2/3", 0.25], ["Th", "2d", "2/3", "1/3", 0.25], ["Br", "12i", 0.0111, 0.3537, 0.1271]], "relaxed_in": "r²SCAN+rVV10", "starting_structure": "a calculated one from the Alexandria database"}, "values": {"refractive_index_at_long_wavelengths": 1.83, "electronic_permittivity": 3.33, "refractive_index_at_589_nm": 1.86, "refractive_index_at_589_nm_by_polarisation": {"across c": 1.87, "along c": 1.85}, "birefringence_at_long_wavelengths": 0.018, "birefringence_at_589_nm": 0.02, "abbe_number": 31, "onset_of_direct_absorption_at_1_per_μm_eV": 5.41, "onset_above_band_gap_eV": 0.02, "onset_of_direct_absorption_at_10_per_μm_eV": 5.56, "direct_absorption_at_589_nm_per_μm": 0, "efficiency_of_an_ideal_solar_cell_0.5_μm_thick_by_direct_absorption_percent": 0.0}, "ground_state": {"method": "r²SCAN+rVV10", "program": "dft", "energy_above_hull_meV_per_atom": 21, "magnetic_order": "none"}, "notes_on_the_results": {"notes": ["Every transition is moved up by 0.99 eV, which makes the least direct gap 5.39 eV, as in HSE06. That is also its band gap.", "The transition across r²SCAN+rVV10's least direct gap, at M, is weak: its Kane energy 2|p|²/m is 0.01 eV, as a mean over polarisations (0.02 across c and 0.00 along c). That is summed over the 2 transitions within about 0.03 eV of the lowest. The first transition at that point whose mean Kane energy is 1 eV or more lies 0.74 eV higher.", "The polarisations' onsets lie close together: their spread, from where one reaches 1 per μm to where all do, is 0.01 eV.", "Up to 12 eV, the mean ε₂, smoothed by 0.1 eV, has peaks of 5.1 at 6.6 eV and 5.5 at 9.2 eV.", "Spin–orbit coupling, which is left out, narrows the least direct gap by 0.07 eV, and may move the onsets by as much."]}, "run_times": {"this_property": ["HSE06 single point with band energies (18 atoms, 12 k-points, bands at 5 k-points): 37 s on 16 vCPUs (Intel Xeon).", "r²SCAN+rVV10 single point with independent-particle optics (18 atoms, 48 k-points, 187 bands, k·p interpolation between the k-points): 1.7 min on 4 vCPUs (Intel Xeon).", "r²SCAN+rVV10 single point with independent-particle optics (18 atoms, 48 k-points, 1 k-point for the optics, 71 empty bands): 44 s on 4 vCPUs (Intel Xeon).", "Together these used 19 vCPU-minutes."]}}